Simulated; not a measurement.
{"formula": "La2ScZrSb4", "space_group": "P2/m", "property": "Bader charges", "method": {"name": "r²SCAN+rVV10, with Bader's analysis of the density", "program": "our DFT code", "known_error": "In our tests on over 100 crystals, our DFT code's and VASP's mean charges of an element differed by 0.01 e in the median, and by about 0.3 e at most, in perchlorates, where our DFT code's match a calculation with all the electrons."}, "notes": ["A Bader charge is not an oxidation state: in a salt it's usually smaller, and in an alloy it also counts how the atoms share the space.", "Our own script averages the atoms' charges, and gives any maximum of the density on a bond between two like atoms of a non-metal or metalloid to those atoms.", "Electrons between the atoms, as in an electride, count as an atom's unless the density has a maximum there.", "The values leave out spin–orbit coupling."], "structure": {"cell": {"a": 7.553, "b": 4.35, "c": 7.577, "beta": 109.39}, "sites": [["La", "1a", 0, 0, 0], ["La", "1e", 0.5, 0.5, 0], ["Sc", "1f", 0, 0.5, 0.5], ["Zr", "1g", 0.5, 0, 0.5], ["Sb", "2m", 0.2408, 0, 0.7206], ["Sb", "2n", 0.2599, 0.5, 0.279]], "relaxed_in": "r²SCAN+rVV10", "starting_structure": "a calculated one from the Alexandria database"}, "values": {"mean_charges_e": {"La": 1.51, "Sc": 1.58, "Zr": 1.58, "Sb": -1.55}, "mean_basin_volumes_Å3": {"La": 23.8, "Sc": 12.6, "Zr": 16.8, "Sb": 39.4}}, "ground_state": {"method": "r²SCAN+rVV10", "program": "our DFT code", "energy_above_hull_meV_per_atom": 34, "magnetic_order": "none"}, "run_times": {"this_property": ["Our DFT code, r²SCAN+rVV10 single point with Bader charges (8 atoms, 384 k-points): 18 s on 16 vCPUs (AMD EPYC)."]}}